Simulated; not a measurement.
{"formula": "YbCuAl2", "space_group": "R-3m", "property": "orbital make-up of the electronic states", "method": {"name": "r²SCAN, with Löwdin's projections of the states", "program": "our DFT code", "known_error": "In our tests on 61 crystals, our DFT code and VASP agreed within 0.05 eV on a centre and 1 point on a share nine times in ten, but another choice of orbitals often changes a share by 10 to 60% of itself, and typically moves a centre by 0.1 eV, or by 0.3 for an early metal's d and 0.7 for a metal's p."}, "notes": ["Our DFT code projects the states on free atoms' orbitals, made orthogonal by Löwdin's method, and our own script averages over energy, so counts and shares are approximate.", "A shell's centre is the mean energy of the middle 80% of its filled states, over all its element's atoms, and its marks are the means around their 10% and 90% points. Its count includes its share of the bonds, so a formally empty shell has one too.", "Energies are from the Fermi level, and states are counted down to −12 eV, or −17 for Yb 5d and Al 3p. A shell may have gaps between its marks, so its centre is a mean and needn't be a level. Weight in a distant band can pull a mark far out, and the centre too.", "Densities of states are of both spins, and are converged to about 5%, except beside narrow peaks and in dips. Those at the Fermi level are averaged over about 0.1 eV, so beside a steep edge they take in its tail.", "The rest of the states lies in shells that aren't named, such as most elements' outer s, or in no orbital, as between the atoms. Most metals' empty p shells aren't projected on, so their neighbours' counts and shares take in part of that weight.", "The d shell of Yb is wide enough to take in part of the neighbours' states, so its weight in the filled states and at the Fermi level can be too high.", "These states are calculated without spin–orbit coupling, which would split Yb 4f.", "The remaining notes are on the crystal's structure and ground state.", "r²SCAN binds trivalent Yb too weakly, by about 0.6 eV for each Yb atom beyond its usual error, and divalent YbCl₂ by 0.4, in our tests against measurement. It also puts Yb's filled 4f levels too high, which narrows the gap of a compound of divalent Yb or closes it."], "caution": "The crystal's structure or ground state is in some doubt; see the notes after the results.", "values": {"filled_shells": {"Yb 5d": {"electrons_per_atom": 2.0, "centre_eV": -2.86, "lower_mark_eV": -7.4, "upper_mark_eV": -0.4}, "Yb 4f": {"electrons_per_atom": 13.7, "centre_eV": -0.37, "lower_mark_eV": -0.5, "upper_mark_eV": -0.3}, "Cu 3d": {"electrons_per_atom": 9.7, "centre_eV": -3.57, "lower_mark_eV": -4.3, "upper_mark_eV": -2.7}, "Al 3p": {"electrons_per_atom": 2.3, "centre_eV": -3.18, "lower_mark_eV": -7.0, "upper_mark_eV": -0.7}}, "states_at_the_fermi_level_per_eV_per_atom": 0.67, "mean_states_per_eV_per_atom_in_ranges_from_the_fermi_level": {"−1.5 to 0 eV": 2.7, "−0.3 to 0 eV": 2.43, "0 to 0.3 eV": 0.55, "0 to 1.5 eV": 0.38}, "shares_at_the_fermi_level_percent": {"Yb 4f": 41, "Al 3p": 23, "Yb 5d": 22, "Cu 3d": 4, "the rest": 10}, "states_at_the_fermi_level_per_eV_per_atom_of_its_element": {"Yb 5d": 0.59, "Yb 4f": 1.1, "Cu 3d": 0.11, "Al 3p": 0.31}}, "structure": {"cell": {"a": 5.416, "c": 25.123}, "sites": [["Yb", "3a", 0, 0, 0], ["Yb", "6c", 0, 0, 0.1441], ["Cu", "3b", 0, 0, 0.5], ["Cu", "6c", 0, 0, 0.3345], ["Al", "18h", 0.1663, 0.8337, 0.2534]], "relaxed_in": "r²SCAN", "starting_structure": "a calculated one from the Materials Project"}, "ground_state": {"method": "r²SCAN", "program": "our DFT code", "energy_above_hull_meV_per_atom": 8, "magnetic_order": "none"}, "notes_on_the_results": {"notes": ["Within 1.5 eV of the Fermi level the density of states, per eV and atom and averaged over about 0.1 eV, is highest (13.58) at −0.35 eV. It stays above half of that from −0.47 to −0.23 eV. Within 1.5 eV of the Fermi level it is lowest (0.22) at +1.30 eV.", "The remaining notes are on the crystal's structure and ground state.", "Spin–orbit coupling takes the ground state's density of states at the Fermi level from 0.67 to 1.18 per eV per atom. So large a change may come from a sharp peak, and is then unreliable."]}, "run_times": {"this_property": ["Our DFT code, r²SCAN single point with density of states (12 atoms, 8×8×8 k-mesh, 14×14×14 k-mesh for the density of states): 35 s on 16 vCPUs (AMD EPYC)."]}}